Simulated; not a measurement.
{"formula": "Ca2NiF6", "space_group": "P4_2/mnm", "property": "refractive index and optical absorption", "method": {"name": "r²SCAN+U by independent particles, moved to HSE06's gap, without excitons, local fields, phonons or spin–orbit coupling", "program": "dft", "known_error": "We have no test on magnets, and in our tests on 54 other crystals with direct gaps over 1.2 eV, it missed the refractive index measured below the gap by 3% on average."}, "notes": ["In a magnet one shift for all transitions is crude, and those within an ion's own shell, which colour many such crystals, are missing.", "The onsets share the error of HSE06's gap. In our tests on 44 magnetic insulators of 3d metals, HSE06 missed the measured gap, mostly an edge of absorption, by 0.7 eV on average, and was usually too wide.", "The remaining notes are on the crystal's structure and ground state.", "In our tests on five chlorides and bromides, the gap in r²SCAN with a U was up to 1.5 eV too narrow. We have tested no fluoride, whose gap may be several eV too narrow.", "r²SCAN+U can choose the wrong magnetic order, or give one to a crystal that really has none."], "caution": "The crystal's structure or ground state is in some doubt; see the notes after the results.", "structure": {"cell": {"a": 5.008, "c": 10.138}, "sites": [["Ca", "4e", 0, 0, 0.334], ["Ni", "2a", 0, 0, 0], ["F", "4f", 0.2859, 0.2859, 0], ["F", "8j", 0.3141, 0.3141, 0.3476]], "relaxed_in": "r²SCAN+U (U = 2.4 eV on Ni)", "starting_structure": "a calculated one from the Alexandria database"}, "values": {"refractive_index_at_long_wavelengths": 1.45, "electronic_permittivity": 2.12, "refractive_index_at_589_nm": 1.46, "refractive_index_at_589_nm_by_polarisation": {"across c": 1.45, "along c": 1.48}, "birefringence_at_long_wavelengths": 0.025, "birefringence_at_589_nm": 0.025, "abbe_number": 87, "onset_of_direct_absorption_at_1_per_μm_eV": 8.06, "onset_above_band_gap_eV": 1.52, "onset_of_direct_absorption_at_10_per_μm_eV": 8.45, "direct_absorption_at_589_nm_per_μm": 0, "efficiency_of_an_ideal_solar_cell_0.5_μm_thick_by_direct_absorption_percent": 0.0}, "ground_state": {"method": "r²SCAN+U", "program": "dft", "energy_above_hull_meV_per_atom": 71, "magnetic_order": "ferromagnetic", "kind_of_order_is_decided_in_this_method": false}, "notes_on_the_results": {"notes": ["Every transition is moved up by 1.09 eV, which makes the least direct gap 6.57 eV, as in HSE06. The band gap in HSE06 is 6.54 eV, and without phonons nothing is absorbed between the two.", "The transition across r²SCAN+U's least direct gap, at M, is forbidden or nearly so: its Kane energy 2|p|²/m is under 0.01 eV. The first transition at that point whose mean Kane energy is 1 eV or more lies 1.95 eV higher.", "Direct absorption that is under 1 per μm, but can still matter in a thick piece, begins at the least direct gap of 6.57 eV.", "Up to 14 eV, the mean ε₂, smoothed, has peaks of 0.62 at 8.6 eV, 1.2 at 9.9 eV, 2.5 at 11.9 eV and 2.2 at 13.3 eV.", "The remaining notes are on the crystal's structure and ground state.", "The magnetic order is undecided, since the lowest states are too close to rank with confidence.", "The gap depends on the order: in r²SCAN+U and on the same k-points, another state, with opposed spins and no net moment, has a gap that is 0.07 eV wider."]}, "run_times": {"this_property": ["HSE06 single point with band energies (18 atoms, 18 k-points, bands at 6 k-points, spin-polarised): 49 s on 16 vCPUs (AMD EPYC).", "r²SCAN+U single point with independent-particle optics, 2 runs (18 atoms, 144 k-points, spin-polarised): 87 s (1 k-point for the optics, 65 empty bands) and 14 min (85 empty bands) on 4 vCPUs (AMD EPYC).", "Together these used 74 vCPU-minutes."]}}